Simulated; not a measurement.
{"material": "Two layers of WS₂, parallel, at +1% biaxial strain", "series": ["Two layers of WS₂, parallel: the biaxial strain changes"], "method": "Plane-wave PAW DFT in VASP, with static nuclei and a dipole correction, for a free-standing stack. It's relaxed in r²SCAN+rVV10 at 380 eV and 12×12 k-points, and again in each of rev-vdW-DF2, optB86b-vdW and LDA, on that method's own lattice. The lattice is the lone layer's, with the stated strain (positive is tensile). HSE06-D3(BJ) gives single points on the r²SCAN+rVV10 structures, at 350 eV and 9×9 k-points. Levels are generalised Kohn–Sham ones, on the mesh and the lines of symmetry, or for HSE06 on its mesh and at the main method's edges and valleys. Spin–orbit coupling is left out unless it's named, and starts with spin were tried in r²SCAN+rVV10. Each layer's type of structure is assumed, and it may never have been made in that form. The whole upper layer is shifted along the cell's long diagonal, and at each shift only its mean place in the plane is held. Each stacking keeps its symmetry, which in the hollows is threefold. Barriers and stresses are read from a Fourier series through those energies and slopes. Real bilayers switch by moving their walls, so the barrier gives no coercive field. The FFT grids are set by hand, so that compared runs share them, and VASP warns wherever one is under its accurate size.", "definitions": "In the eclipsed stacking the facing anions lie over each other, and the hollow ones are a third and two thirds of the cell's long diagonal from it. A stacking's letters are its planes' sites from the bottom, with capitals for the anions and a space between layers. Two layers are parallel if the sites run the same way from the first plane of each to its second. The binding energy is against the layers alone on the same lattice, per area of one interface, and a spacing is between the facing planes of atoms. The potential's step is the electrostatic potential in the vacuum above less that below, and so is positive where the dipole points up. An electron's vacuum level is that much higher below than above. The polarisation is the dipole per area, which is ε₀ times the step. The moved electrons are those that cross the middle of a gap as the layers are put together.", "known_errors": ["Against measurements, r²SCAN+rVV10's mean absolute error, as a share of their mean, is 16% for the steps of BN's and four dichalcogenides' parallel stacks of 2 to 6 layers (chiefly Wang et al., arXiv:2108.07659, and Cao et al., arXiv:2407.20303; 14 values, mostly too low; 18% in changes between like cases, with 13 of 16 the right way; mark met); 2.8% for a BN bilayer's steps up to 1.7 GPa (arXiv:2609.30491; 5 values, mostly too high; 13% in changes between like cases, with 10 of 10 the right way; mark met); 6% for the splittings at K between the layers of WSe₂ (2 values; 36% in changes between like cases, with 1 of 1 the right way; mark met); 7% for bilayers' shear modes (10 values, mostly too low; 29% in changes between like cases, with 4 of 4 the right way; mark met); 6% for their breathing modes (7 values, mostly too low; 48% in changes between like cases, with 5 of 5 the right way; mark met); 51% for a shear wall's width in WS₂ (Weston et al., arXiv:1911.12664, who don't define it; 1 value, too high; mark missed); 0.3% for hexagonal layers' lattice constants, against their bulk crystals' (11 values, mostly too high; 2.2% in changes between like cases, with 53 of 53 the right way; mark met); 1.6% for the distances between layers' middles, against their bulk crystals' (13 values, mostly too high; 3.4% in changes between like cases, with 67 of 67 the right way; mark met). The marks are our own, and were set beforehand.", "Barriers and binding energies weren't checked against measurements. In an early sample of these bilayers, the bridge's energy differs from the RPA's by 6% (40 cases, and 30% at worst) in r²SCAN+rVV10, and by 77% (40 cases, mostly above, and 124% at worst) in HSE06-D3(BJ). Neither the RPA nor HSE06-D3(BJ) has its own spacings, on which that energy depends steeply.", "The LDA has no long-range dispersion. Its binding energies in an early sample of bilayers differ from r²SCAN+rVV10's by 34% (144 cases, mostly below, and 50% at worst).", "In an early sample, Quantum ESPRESSO differs from VASP by 7% (47 cases, mostly below, and at worst −9.9 against +1.9 mV) in the step, and 11% (56 cases, mostly below, and 18% at worst) in the bridge's energy. Each such percentage is the sum of the differences' sizes over the sum of the values'. A later case can differ by more than the sample's worst.", "A Janus layer's own step differs between the codes through Quantum ESPRESSO's potentials, which were made for PBE. In one MoSSe layer its step is 11% under VASP's with PseudoDojo's and 5% over with SG15's, while harder potentials move VASP's by under 2%.", "Band edges and gaps weren't checked against measurements. These methods' gaps, HSE06's included, are usually under a free layer's quasiparticle gap."], "layers_from_the_bottom": [{"layer": "WS₂", "structure": "trigonal prismatic (H)", "r²SCAN+rVV10": {"own_lattice_constant_A": 3.173, "strain_percent": 1.0, "size_of_its_own_step_V": 0.0}}], "symmetry": "The two hollow stackings are each other's mirror images, with the same energy and opposite dipoles. So only the first is listed, and the bridge and the eclipsed stacking have no vertical dipole.", "lattice_constant_A": {"r²SCAN+rVV10": 3.205, "rev-vdW-DF2": 3.202, "optB86b-vdW": 3.2, "LDA": 3.162}, "binding_energy_in_the_lower_hollow_meV_per_A2": {"r²SCAN+rVV10": 21.26, "LDA": 12.27}, "stackings": {"first hollow": {"sites": "AbA BcB", "spacing_A": {"r²SCAN+rVV10": 3.123, "rev-vdW-DF2": 3.04, "optB86b-vdW": 3.056, "LDA": 2.917}, "potential's_step_mV": {"r²SCAN+rVV10": -56.2, "rev-vdW-DF2": -64.5, "optB86b-vdW": -60.6, "LDA": -85.1, "HSE06-D3(BJ)": -50.6}, "upward_force_left_on_the_upper_layer_eV_per_A_per_cell": {"HSE06-D3(BJ)": -0.134}, "electrons_moved_up_1e12_per_cm2": {"r²SCAN+rVV10": [1.75]}, "rise_of_the_mean_potential_at_the_atoms_between_the_layers_mV": {"r²SCAN+rVV10": -55.9, "rev-vdW-DF2": -63.6, "rev-vdW-DF2 with spin–orbit coupling": -63.1, "optB86b-vdW": -59.9, "LDA": -84.0, "HSE06": -50.3}, "shear_mode_of_rigid_layers_per_cm": {"r²SCAN+rVV10": 16.8, "rev-vdW-DF2": 17.8, "optB86b-vdW": 17.4, "LDA": 19.9}, "breathing_mode_of_rigid_layers_per_cm": {"r²SCAN+rVV10": 29.0, "rev-vdW-DF2": 29.8, "optB86b-vdW": 29.3, "LDA": 30.1}, "gap_eV": {"r²SCAN+rVV10": 1.254, "rev-vdW-DF2": 1.222, "rev-vdW-DF2 with spin–orbit coupling": 1.162, "optB86b-vdW": 1.248, "LDA": 1.208, "HSE06": 1.636}, "valence_and_conduction_edges_against_the_vacuum_above_eV": {"r²SCAN+rVV10": [-5.485, -4.231], "rev-vdW-DF2": [-5.518, -4.296], "rev-vdW-DF2 with spin–orbit coupling": [-5.513, -4.35], "optB86b-vdW": [-5.484, -4.236], "LDA": [-5.454, -4.246], "HSE06": [-5.694, -4.057]}, "their_places": {"r²SCAN+rVV10": ["Γ, with 46% and 54% on the layers from the bottom", "K, with 100% and 0% on the layers from the bottom"], "rev-vdW-DF2 with spin–orbit coupling": ["Γ, with 46% and 54% on the layers from the bottom", "K, with 100% and 0% on the layers from the bottom"], "HSE06": ["Γ, with 47% and 53% on the layers from the bottom", "K, with 100% and 0% on the layers from the bottom"]}, "splitting_of_the_top_two_filled_levels_at_K_meV": {"r²SCAN+rVV10": 63.0, "rev-vdW-DF2": 72.0, "rev-vdW-DF2 with spin–orbit coupling": 72.0, "optB86b-vdW": 68.0, "LDA": 97.0, "HSE06": 56.0}}, "bridge": {"sites": "midway between the hollows", "energy_over_the_first_hollow_meV_per_cell": {"r²SCAN+rVV10": 14.36, "LDA": 18.32, "HSE06-D3(BJ)": 25.94}, "spacing_A": {"r²SCAN+rVV10": 3.23, "LDA": 3.064}, "upward_force_left_on_the_upper_layer_eV_per_A_per_cell": {"HSE06-D3(BJ)": -0.126}}, "eclipsed": {"sites": "AbA AbA", "energy_over_the_first_hollow_meV_per_cell": {"r²SCAN+rVV10": 67.83, "optB86b-vdW": 68.39, "LDA": 66.3, "HSE06-D3(BJ)": 124.26}, "spacing_A": {"r²SCAN+rVV10": 3.726, "rev-vdW-DF2": 3.646, "optB86b-vdW": 3.651, "LDA": 3.674}, "upward_force_left_on_the_upper_layer_eV_per_A_per_cell": {"HSE06-D3(BJ)": -0.105}}}, "sliding_between_the_hollows": {"change_in_the_step_from_the_first_to_the_second_mV": {"r²SCAN+rVV10": 112.4, "rev-vdW-DF2": 128.9, "optB86b-vdW": 121.3, "LDA": 170.1, "HSE06-D3(BJ)": 101.2}, "half_the_change_in_polarisation_pC_per_m": {"r²SCAN+rVV10": 0.497, "rev-vdW-DF2": 0.571, "optB86b-vdW": 0.537, "LDA": 0.753, "HSE06-D3(BJ)": 0.448}, "methods_agree_on_that_change's_sign": "yes", "barrier_from_the_lower_hollow_meV_per_cell": {"r²SCAN+rVV10": 14.36, "LDA": 18.32}, "barrier_from_the_lower_hollow_meV_per_A2": {"r²SCAN+rVV10": 1.614, "LDA": 2.116}, "largest_shear_stress_out_of_the_lower_hollow_MPa": {"r²SCAN+rVV10": 441.0, "optB86b-vdW": 469.0, "LDA": 595.0}}, "lone_wall_between_opposite_domains": {"model": "These are worked out from each method's sliding curve and the layer's stiffness, by the continuum Frenkel–Kontorova model of two flat sheets that share the strain, and not from a cell with a wall in it. A shear wall runs along the slip, and a tensile one across it. The width is the slip over its steepest gradient.", "layer's_C11_and_C12_N_per_m": {"r²SCAN+rVV10": [148.1, 33.2], "rev-vdW-DF2": [139.6, 29.3], "optB86b-vdW": [140.5, 29.6], "LDA": [147.0, 30.3]}, "shear_wall's_energy_eV_per_nm": {"r²SCAN+rVV10": 0.941, "rev-vdW-DF2": 0.974, "optB86b-vdW": 0.952, "LDA": 1.084}, "shear_wall's_width_nm": {"r²SCAN+rVV10": 4.36, "rev-vdW-DF2": 4.05, "optB86b-vdW": 4.16, "LDA": 3.79}, "tensile_wall's_energy_eV_per_nm": {"r²SCAN+rVV10": 1.511, "rev-vdW-DF2": 1.549, "optB86b-vdW": 1.516, "LDA": 1.721}, "tensile_wall's_width_nm": {"r²SCAN+rVV10": 7.0, "rev-vdW-DF2": 6.44, "optB86b-vdW": 6.62, "LDA": 6.01}}, "r²SCAN+rVV10_along_the_long_diagonal": {"shift_from_the_eclipsed_stacking_A": [0.0, 0.925, 1.85, 2.313, 2.776], "energy_meV_per_cell": [67.83, 42.92, 0.0, 8.2, 14.36], "spacing_A": [3.726, 3.47, 3.123, 3.183, 3.23], "potential's_step_mV": [0.0, -9.2, -56.2, -35.9, 0.0]}, "r²SCAN+rVV10_structure_in_the_first_hollow": {"cell_A": [[2.7757, -1.6025, 0.0], [2.7757, 1.6025, 0.0], [0.0, 0.0, 24.0]], "fractional_positions": {"S": "0.0000 0.0000 0.3054; 0.0000 0.0000 0.4349; 0.3333 0.3333 0.5651; 0.3333 0.3333 0.6946", "W": "0.3333 0.3333 0.3702; 0.6667 0.6667 0.6298"}}, "run_times": ["r²SCAN+rVV10 relaxation in VASP, 8 runs (3 to 6 atoms): 38 to 332 s each on 8 vCPUs (AMD EPYC, Intel Xeon).", "r²SCAN+rVV10 relaxation in VASP, 4 runs (6 atoms): 158 to 288 s each on 16 vCPUs (AMD EPYC, Intel Xeon).", "r²SCAN+rVV10 single point and bands in VASP (6 atoms): 124 s on 16 vCPUs (AMD EPYC).", "r²SCAN+rVV10 single points in VASP (6 atoms): 409 s on 8 vCPUs (AMD EPYC).", "rev-vdW-DF2 relaxation in VASP, 10 runs (3 to 6 atoms): 24 to 191 s each on 8 vCPUs (AMD EPYC, Intel Xeon).", "rev-vdW-DF2 single point and bands in VASP (6 atoms): 74 s on 8 vCPUs (AMD EPYC).", "rev-vdW-DF2 single point and bands with spin–orbit coupling in VASP (6 atoms): 322 s on 16 vCPUs (AMD EPYC).", "rev-vdW-DF2 single points in VASP (6 atoms): 279 s on 8 vCPUs (AMD EPYC).", "optB86b-vdW relaxation in VASP, 10 runs (3 to 6 atoms): 25 to 221 s each on 8 vCPUs (AMD EPYC, Intel Xeon).", "optB86b-vdW single point and bands in VASP (6 atoms): 111 s on 8 vCPUs (AMD EPYC).", "optB86b-vdW single points in VASP (6 atoms): 150 s on 8 vCPUs (AMD EPYC).", "LDA relaxation in VASP, 10 runs (3 to 6 atoms): 22 to 309 s each on 8 vCPUs (AMD EPYC, Intel Xeon).", "LDA single point and bands in VASP (6 atoms): 167 s on 8 vCPUs (AMD EPYC).", "LDA single points in VASP (6 atoms): 253 s on 8 vCPUs (AMD EPYC).", "HSE06-D3(BJ) single point in VASP, 3 runs (6 atoms): 465 to 903 s each on 32 vCPUs (AMD EPYC).", "r²SCAN+rVV10 single points with spin in VASP (6 atoms): 420 s on 8 vCPUs (AMD EPYC).", "r²SCAN+rVV10 single points of the layers, together and alone, in VASP (6 atoms): 187 s on 8 vCPUs (Intel Xeon)."]}